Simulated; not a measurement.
{"formula": "VAu3Al", "space_group": "P-1", "property": "Bader charges", "method": {"name": "r²SCAN, with Bader's analysis of the density", "program": "our DFT code", "known_error": "In our tests on over 100 crystals, our DFT code's and VASP's mean charges of an element differed by 0.01 e in the median, and by about 0.3 e at most, in perchlorates, where our DFT code's match a calculation with all the electrons."}, "notes": ["Sites are numbered by element in the order of the structure's list, and are given only where an element's atoms differ by 0.05 e or more.", "A Bader charge is not an oxidation state: in a salt it's usually smaller, and in an alloy it also counts how the atoms share the space.", "Our own script averages the atoms' charges, and gives any maximum of the density on a bond between two like atoms of a non-metal or metalloid to those atoms.", "Electrons between the atoms, as in an electride, count as an atom's unless the density has a maximum there.", "The values leave out spin–orbit coupling.", "The remaining notes are on the crystal's structure and ground state.", "The crystal's structure is within 0.1 Å of space group C2/m.", "r²SCAN can give a metal moments that are too large, or that the real one lacks, and can choose the wrong order."], "caution": "The crystal's structure or ground state is in some doubt; see the notes after the results.", "structure": {"cell": {"a": 3.154, "b": 7.067, "c": 7.672, "alpha": 103.25, "beta": 101.85, "gamma": 90.09}, "sites": [["V", "2i", 0.0909, 0.045, 0.1788], ["Au", "2i", 0.305, 0.148, 0.6134], ["Au", "2i", 0.3065, 0.6584, 0.6123], ["Au", "2i", 0.4972, 0.7143, 0.9993], ["Al", "2i", 0.1124, 0.5569, 0.2245]], "relaxed_in": "r²SCAN", "starting_structure": "a calculated one from the Alexandria database"}, "values": {"mean_charges_e": {"V": 1.1, "Au": -1.02, "Al": 1.97}, "charges_of_unlike_sites_e": {"Au1": -0.82, "Au2": -0.91, "Au3": -1.33}, "mean_basin_volumes_Å3": {"V": 11.3, "Au": 21.3, "Al": 6.2}}, "ground_state": {"method": "r²SCAN", "program": "our DFT code", "energy_above_hull_meV_per_atom": 16, "magnetic_order": "antiferromagnetic"}, "notes_on_the_results": {"notes": ["The remaining notes are on the crystal's structure and ground state.", "The crystal's relaxation began in space group P2_1/m with 10 atoms in the primitive cell, and didn't keep that symmetry.", "Against the structure on which the magnetic orders were first compared, the lowest one's relaxation strains the crystal by up to 12.1% and shifts atoms by up to 0.81 Å."]}, "run_times": {"this_property": ["Our DFT code, r²SCAN single point with Bader charges (20 atoms, 324 k-points, spin-polarised): 6.9 min on 16 vCPUs (Intel Xeon)."]}}